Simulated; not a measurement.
{"material": "amorphous Sb₂₀Ge₁₄Se₅₀S₁₆", "nominal_atomic_percent": {"Ge": 14.0, "S": 16.0, "Sb": 20.0, "Se": 50.0}, "how_its_cells_were_made": "A learned potential (a NEP) cooled 6 melts of about 100 atoms (starting temperature 1200 K) at 0.7 K/ps, under 0.3 GPa, and another, PET-MAD, annealed them. VASP, in r²SCAN+rVV10 without spin, then relaxed each glass's atoms and volume at 0 K. The melts were cooled under a load, which was chosen to bring six trial glasses near their measured densities. So fast a quench leaves more disorder than a real glass has, and the composition may really crystallise or unmix.", "cell": "Number 2 of 6. One cell's values scatter about the glass's.", "atoms_in_the_cell": {"Ge": 14, "S": 16, "Sb": 20, "Se": 50}, "structure": {"method": "A learned potential's quench, last relaxed in r²SCAN+rVV10 by our DFT code.", "cubic_cell_side_angstrom": 14.405, "positions_angstrom": {"Ge": [[4.24, 9.84, 6.53], [12.55, 9.6, 11.8], [3.12, 13.79, 12.15], [8.57, 5.68, 12.17], [12.77, 0.62, 4.85], [8.42, 6.28, 4.23], [13.23, 9.7, 1.06], [12.26, 0.46, 1.42], [7.3, 7.04, 0.86], [7.71, 3.51, 9.68], [13.98, 7.06, 13.58], [14.21, 6.92, 7.33], [3.67, 1.68, 4.54], [11.88, 9.29, 8.25]], "S": [[13.13, 7.45, 11.57], [8.7, 2.99, 2.44], [1.72, 1.16, 12.21], [2.7, 10.5, 7.98], [2.29, 3.3, 8.99], [12.34, 1.77, 6.73], [10.12, 14.28, 1.49], [9.45, 4.84, 9.11], [11.47, 13.27, 4.67], [3.86, 10.85, 4.66], [7.61, 12.13, 10.54], [12.49, 2.02, 3.09], [12.45, 7.69, 0.66], [3.51, 1.11, 6.75], [4.63, 7.63, 6.29], [4.91, 14.21, 10.92]], "Sb": [[7.26, 14.09, 12.05], [7.02, 1.21, 2.76], [4.16, 11.08, 9.9], [6.94, 7.75, 7.2], [2.03, 5.73, 0.77], [10.01, 3.43, 4.43], [1.08, 5.02, 10.26], [6.17, 8.8, 12.39], [1.01, 1.34, 7.0], [2.52, 0.99, 1.11], [13.37, 11.82, 3.79], [12.43, 0.0, 8.55], [6.84, 1.5, 6.91], [13.8, 0.18, 12.1], [10.05, 12.0, 10.5], [5.79, 9.66, 3.27], [9.84, 12.31, 14.38], [2.47, 4.94, 5.84], [7.59, 12.46, 5.81], [4.25, 3.3, 10.56]], "Se": [[4.35, 10.02, 1.06], [14.33, 4.77, 13.93], [3.74, 14.21, 3.15], [5.45, 6.71, 13.8], [12.71, 1.82, 10.38], [13.96, 13.24, 1.6], [12.07, 6.95, 8.36], [9.24, 5.92, 14.4], [8.77, 0.39, 5.51], [13.67, 10.91, 13.44], [5.73, 4.28, 8.6], [12.29, 9.71, 5.96], [10.21, 9.83, 12.01], [7.25, 3.66, 12.0], [3.2, 5.38, 11.7], [6.23, 2.0, 0.33], [6.53, 5.95, 2.82], [7.81, 9.26, 1.21], [7.7, 7.39, 10.79], [0.52, 13.7, 8.54], [1.86, 3.13, 4.05], [5.44, 13.65, 6.72], [7.32, 11.87, 3.36], [13.27, 10.57, 9.71], [1.73, 7.96, 13.83], [4.18, 2.99, 0.73], [10.57, 5.78, 3.38], [2.39, 11.26, 1.38], [2.39, 6.93, 4.13], [14.29, 4.82, 6.27], [0.61, 14.3, 4.84], [0.54, 6.23, 2.84], [2.13, 11.77, 11.41], [9.93, 11.64, 6.86], [10.42, 13.86, 12.35], [12.92, 1.78, 13.97], [1.67, 7.09, 8.75], [4.25, 8.6, 10.68], [10.51, 4.89, 11.05], [7.24, 12.6, 14.25], [0.82, 9.77, 2.44], [5.66, 2.89, 4.26], [8.22, 1.25, 9.17], [9.53, 9.83, 8.39], [8.18, 4.7, 5.97], [6.4, 10.3, 7.58], [8.41, 8.45, 5.15], [11.53, 10.47, 2.5], [0.06, 8.76, 5.81], [3.91, 13.57, 14.37]]}}, "density": {"method": "The volume that VASP's r²SCAN+rVV10 gave after the learned potential's quench.", "known_error": "It was about 4% under the measured density in 32 chalcogenide glasses and films.", "g_per_cm3": 4.4}, "thermal_conductivity": {"method": "Calculated by the harmonic theory of Allen and Feldman, in r²SCAN+rVV10 without spin, by our plane-wave PAW DFT code. That relaxed the cell's atoms again at its volume, to 0.003 eV/Å, and found its force constants by perturbation theory, at 300 eV and Γ. They were interpolated to 4×4×4 wavevectors, with the long-ranged forces of the Born charges. A mode's diffusivity sums its couplings to the others by the heat flux, and we gave that sum's delta function a Gaussian's standard deviation of 0.41 meV, which is four spacings of the lower half of the modes. The modes have Bose–Einstein statistics, and the structure is frozen at every temperature. Anharmonicity, the long free paths of sound waves, any electrons' heat and a film's interfaces are left out.", "known_error": "It usually reads low, and it failed its check on changes. For about 35 chalcogenide glasses and films at room temperature, it gave a median of about 0.75 of the measured value, and 0.6 to 1.15 for eight in ten. Most bulk selenides read about 0.7, as did Ge₂Sb₂Te₅, the best-measured film, while one laboratory's films and two Te-rich glasses mostly read high. It followed the changes among bulk Ge–Ga–Se glasses, but among like tellurides it did worse than assuming none. Other temperatures are unchecked, and many such glasses soften or crystallise below 600 K.", "at_300_k_w_per_m_k": 0.155, "along_x_y_and_z_at_300_k_w_per_m_k": [0.13, 0.142, 0.193], "by_temperature_w_per_m_k": {"100 K": 0.139, "150 K": 0.148, "200 K": 0.152, "250 K": 0.154, "300 K": 0.155, "400 K": 0.156, "500 K": 0.157, "600 K": 0.157}}, "dielectric_response": {"method": "Perturbation theory in r²SCAN+rVV10 by our DFT code, on one shifted k-point, with the ions' part from the harmonic modes at Γ. One soft mode can dominate that part in a cell.", "known_error": "These weren't checked against measurements, and defect levels in a quenched cell's gap can inflate them. In 99 chalcogenide cells the electronic constant was a median 6% above that of a method in VASP, and the static one 9%. In this cell, the program warned that the k-points may be too few for this response.", "electronic_dielectric_constant": 8.22, "static_dielectric_constant": 14.7, "mean_born_charges_e": {"Ge": 2.62, "S": -1.81, "Sb": 2.78, "Se": -1.27}}, "run_times": ["r²SCAN+rVV10 relaxation, perturbation theory with a field and Allen–Feldman sums in our DFT code (100 atoms): 1,195 s on 16 vCPUs (AMD EPYC)."]}